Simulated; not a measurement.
{"formula": "LaPt", "space_group": "Cmcm", "property": "relaxed structure and ground state", "method": {"name": "r²SCANh", "program": "dft", "in_general": "The crystal is relaxed with density functional theory in a plane-wave PAW code, using r²SCANh, a hybrid of r²SCAN with a tenth of exact exchange, with spin. DFT starts from a learned potential's guess (PET-MAD or PET-OMat) where that lies near the starting structure, and from the starting structure too where the guess goes far. A few collinear magnetic orders are tried wherever a moment survives, and the relaxation keeps the starting symmetry unless such an order lowers it. All this is at 0 K, for perfectly ordered crystals, without zero-point energy, spin–orbit coupling, a Hubbard U or long-range dispersion forces. Here r²SCAN relaxes each crystal first and searches its magnetic orders. r²SCANh then relaxes it again on a coarser k-mesh, and its energy is corrected to the usual mesh by the change that r²SCAN shows between the two. That leaves an error of about 2 meV per atom in an insulator, and up to 20 in a metal. Where both functionals give a crystal no moments and a gap of over 0.15 eV, and r²SCAN shows that the coarser mesh displaces its structure, that is corrected in the same way."}, "notes": ["r²SCANh began from r²SCAN's result, and ran on a coarser k-mesh. Its energy is corrected to the usual mesh by the change that r²SCAN shows between the two, which in a metal leaves it uncertain by 5 to 20 meV per atom."], "structure": {"cell": {"a": 3.985, "b": 11.143, "c": 4.558}, "sites": [["La", "4c", 0, 0.1351, 0.25], ["Pt", "4c", 0, 0.4091, 0.25]], "relaxed_in": "r²SCANh", "starting_structure": "a calculated one from the Materials Project", "before_relaxation": {"space_group": "Cmcm", "cell": {"a": 3.985, "b": 11.166, "c": 4.546}, "sites": [["La", "4c", 0, 0.1356, 0.25], ["Pt", "4c", 0, 0.4088, 0.25]]}}, "values": {"volume_Å3_per_atom": 25.3, "density_g_per_cm3": 10.96, "formation_energy_eV_per_atom": -1.32, "band_gap_eV": 0.0, "magnetic_order": "none"}, "notes_on_the_results": {"notes": ["Relaxed LaPt: space group Cmcm, 4 atoms in the primitive cell, 25.30 Å³ per atom, 10.96 g/cm³", "Neighbours: La has 7 Pt (1 at 3.05, 4 at 3.07 and 2 at 3.21 Å) and 8 La (2 at 3.78, 4 at 3.96 and 2 at 3.99 Å). Pt has 2 Pt at 3.05 Å and 7 La (1 at 3.05, 4 at 3.07 and 2 at 3.21 Å).", "Formation energy: −1.320 eV per atom, from double hcp La (space group P6_3/mmc) and fcc Pt (space group Fm-3m, ferromagnetic in the lowest state that our search found in r²SCANh, unlike the real metal).", "Magnetism: no moments. No lower state with moments came from a search in r²SCAN, or from a start with high spins in r²SCANh.", "r²SCAN had relaxed the crystal to 25.30 Å³ per atom.", "Band gap (r²SCANh): none, so it is a metal."]}, "run_times": {"this_calculation": ["r²SCAN single point, 11 runs: from 4 s (4 atoms, 100 k-points, spin-polarised) to 26 s (4 atoms, 2,112 k-points) on 4 vCPUs (AMD EPYC), summing to 2.1 min.", "r²SCAN single point, 2 runs (8 atoms, 192 k-points, spin-polarised, light settings): 6 s each on 16 vCPUs (AMD EPYC).", "r²SCAN relaxation (4 atoms, 420 k-points, 5 steps): 9 s on 4 vCPUs (AMD EPYC).", "r²SCAN relaxation (4 atoms, 2,112 k-points, 6 steps): 10 s on 16 vCPUs (AMD EPYC).", "r²SCANh single point, 3 runs (4 atoms, 300 k-points): from 3.0 min to 6.5 min (spin-polarised) on 16 vCPUs, summing to 14 min.", "r²SCANh relaxation (4 atoms, 300 k-points, 5 steps): 3.4 min on 16 vCPUs (AMD EPYC).", "Together these used 5.0 vCPU-hours."]}}